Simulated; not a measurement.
{"formula": "FeRh5Pt2", "space_group": "I4/mmm", "property": "relaxed structure and formation energy", "method": {"name": "r²SCAN", "program": "dft", "known_error": "On magnetic metals in our tests, it missed measured formation enthalpies by 0.08 eV per atom and volumes by 2% on average. Its competing phases and elements may have used any of our builds. Put on one zero, their energies agreed within 0.13 meV per atom in nine of ten, but about one magnetic run in fifty ended in another state."}, "notes": ["A learned potential took the relaxation's first steps, and DFT finished it. No distortion of lower symmetry was looked for, except any that an order of spins or orbitals brings, so the crystal may be unstable against one.", "The values with spin–orbit coupling rest on a further run, with no atom moved and the spins started along c. All the others leave it out.", "The hull is built from a list of measured and predicted phases of these elements, in the same method. Most of those were relaxed by a learned potential and then loosely by DFT, which in a few left the potential's cell as it was.", "In our tests the cohesive energies of 22 transition metals missed by 0.4 eV per atom on average, and a compound carries its elements' errors in proportion.", "The states at the Fermi level are averaged over about 0.1 eV.", "A label such as Rh1 counts that element's sites, in the structure's order.", "The formation energy is relative to ferromagnetic bcc Fe, fcc Rh and fcc Pt.", "Our list of phases has no other structure of this formula, so none was compared.", "r²SCAN puts the magnetic metals Cr, Fe and Co too low in energy beside many of their compounds, so one that has been made can seem unstable, most of all where that element is among its competing phases. In our tests, the formation energies of CoSb, Co₂P, Zr₂Co, HfCo₂, FeGe, FeSi and Cr₃Si lay about 0.1 to 0.2 eV per atom above measured ones, but those of Pt's alloys with Cr or Fe (CrPt₃, FePt, FePt₃ and Fe₃Pt) lay about as far below.", "r²SCAN can give a metal moments that are too large, or that the real one lacks, and can choose the wrong order."], "values": {"formation_energy_eV_per_atom": -0.082, "energy_above_hull_meV_per_atom": 53, "cohesive_energy_eV_per_atom": 5.49, "band_gap_eV": 0.0, "states_at_fermi_level_per_eV_per_atom": 1.07, "unenhanced_sommerfeld_coefficient_mJ_per_K2_per_mol_of_atoms": 2.53, "density_g_per_cm3": 14.24, "volume_Å3_per_atom": 14.0, "magnetic_order": "antiferromagnetic", "kind_of_order_is_decided_in_this_method": true, "net_moment_μB_per_formula_unit": 0.0, "formation_energy_with_spin_orbit_eV_per_atom": -0.086, "band_gap_with_spin_orbit_eV": 0.0, "states_at_fermi_level_with_spin_orbit_per_eV_per_atom": 1.01, "dimensions_of_bonding": 3, "is_polar": false, "nearest_neighbours_Å": {"Fe–Rh": 2.65, "Rh–Rh": 2.65, "Pt–Pt": 2.7}, "neighbours": {"Fe": "12 Rh (8 at 2.65 and 4 at 2.70 Å) [cuboctahedron]", "Rh1": "8 Rh at 2.65 Å and 4 Fe at 2.70 Å [cuboctahedron]", "Rh2": "2 Fe at 2.65 Å, 6 Rh (2 at 2.65 and 4 at 2.70 Å) and 4 Pt (2 at 2.74 and 2 at 2.78 Å) [cuboctahedron]", "Pt": "4 Pt at 2.70 Å and 8 Rh (4 at 2.74 and 4 at 2.78 Å) [cuboctahedron]"}, "shortest_distances_of_other_pairs_Å": {"Fe–Fe": 3.82, "Fe–Pt": 3.86}, "lowest_mixture_of_other_formulas": [{"formula": "FeRhPt2", "space_group": "P4/mmm", "share_of_atoms": 0.5, "formation_energy_eV_per_atom": -0.27, "structure_is_from": "OQMD"}, {"formula": "Rh", "share_of_atoms": 0.5}], "energy_above_that_mixture_meV_per_atom": 53}, "structure": {"cell": {"a": 3.82, "c": 15.352}, "sites": [["Fe", "2a", 0, 0, 0], ["Rh", "2b", 0, 0, 0.5], ["Rh", "8g", 0, 0.5, 0.1201], ["Pt", "4e", 0, 0, 0.2517]], "relaxed_in": "r²SCAN", "before_relaxation": {"source": "a calculated one from the Alexandria database", "space_group": "I4/mmm", "cell": {"a": 3.856, "c": 15.431}, "sites": [["Fe", "2a", 0, 0, 0], ["Rh", "2b", 0, 0, 0.5], ["Rh", "8g", 0, 0.5, 0.1198], ["Pt", "4e", 0, 0, 0.2511]]}}, "run_times": {"relaxation_and_ground_state": ["The learned potential PET-OMat, first guess at the structure, which DFT may not use (8 atoms): 12 s on 4 vCPUs (AMD EPYC).", "r²SCAN single point, 6 runs: from 8 s (8 atoms, 400 k-points, light settings) to 34 s (16 atoms, 200 k-points, spin-polarised, light settings) on 4 vCPUs (AMD EPYC), summing to 1.9 min.", "r²SCAN single point, 3 runs (16 atoms, spin-polarised): from 14 s (200 k-points, light settings) to 18 s (288 k-points, light settings) on 16 vCPUs (AMD EPYC), summing to 49 s.", "r²SCAN relaxation (8 atoms, 400 k-points, spin-polarised, 6 steps): 12 s on 16 vCPUs (Intel Xeon).", "r²SCAN single point with band energies (16 atoms, 392 k-points, bands at 111 k-points, spin-polarised): 30 s on 16 vCPUs (AMD EPYC).", "r²SCAN single point with density of states (16 atoms, 98 k-points, 784-point k-mesh for the density of states, spin-polarised): 20 s on 16 vCPUs (AMD EPYC).", "r²SCAN+SOC single point with density of states (16 atoms, 98 k-points, 784-point k-mesh for the density of states): 70 s on 16 vCPUs (Intel Xeon).", "Together these used 57 vCPU-minutes."]}}